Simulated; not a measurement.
{"formula": "LiVSi2O6", "space_group": "C2/c", "property": "magnetic ordering temperature, exchange couplings and magnons", "method": {"name": "r²SCAN+U (U = 1 eV on V) fit to collinear orders' energies, with a classical Monte Carlo", "program": "The DFT code and UppASD 6.0.2", "known_error": "On oxides and fluorides with a U it was mostly too low, and came within a quarter of the measured ordering temperature for 7 of 9 in our first test but only 1 of 11 in a second, where it gave 0.1 to 2 times the measured one, and it was far too high for a ferromagnetic iodide."}, "notes": ["The couplings are from the energies of collinear orders, with the relaxed crystal held. 16 runs were made, in cells of up to 40 atoms. The k-meshes have 24 to 48 points.", "The magnons are from linear spin-wave theory without anisotropy.", "The Curie–Weiss temperature is much rougher than an ordering temperature, and can have the wrong sign where couplings compete.", "A coupling's neighbours are the number of such pairs that an atom of its first site has, on average.", "With the same couplings, quantum spins S would have mean-field and Curie–Weiss temperatures (S + 1)/S times as large as these classical ones.", "With a U the couplings and magnons may still be too strong. Classical spins order too low, which can hide that in the temperature.", "The remaining notes are on the crystal's structure and ground state.", "In our tests on oxides, the gap in r²SCAN with a U missed measured ones by 0.5 eV on average, and was about as often too wide as too narrow.", "r²SCAN+U can choose the wrong magnetic order, or give one to a crystal that really has none."], "values": {"neel_temperature_K": 20, "mean_field_temperature_K": 78, "curie_weiss_temperature_K": -73, "model_keeps_the_order": true, "magnon_bandwidth_meV": 21, "fastest_magnon_speed_km_per_s": 7.8, "slowest_magnon_speed_km_per_s": 2.5, "mean_spins_with_what_they_induce_μB": {"V": 2.0}, "chief_couplings": [{"pair": "V–V", "distance_Å": 3.11, "neighbours": 2, "spins": "opposed", "J_meV": -9.8}, {"pair": "V–V", "distance_Å": 5.32, "neighbours": 2, "spins": "parallel", "J_meV": -0.08}, {"pair": "V–V", "distance_Å": 5.38, "neighbours": 2, "spins": "opposed", "J_meV": -0.03}, {"pair": "V–V", "distance_Å": 6.46, "neighbours": 4, "spins": "parallel", "J_meV": 0.19}, {"pair": "V–V", "distance_Å": 6.8, "neighbours": 2, "spins": "opposed", "J_meV": 0.02}, {"pair": "V–V", "distance_Å": 7.27, "neighbours": 4, "spins": "parallel", "J_meV": 0.0}, {"pair": "V–V", "distance_Å": 7.48, "neighbours": 2, "spins": "opposed", "J_meV": 0.01}]}, "structure": {"cell": {"a": 9.647, "b": 8.597, "c": 5.32, "beta": 109.63}, "sites": [["Li", "4e", 0, 0.2402, 0.25], ["V", "4e", 0, 0.5933, 0.25], ["Si", "8f", 0.2025, 0.0909, 0.7289], ["O", "8f", 0.1176, 0.4122, 0.1581], ["O", "8f", 0.1288, 0.2597, 0.6675], ["O", "8f", 0.1444, 0.0007, 0.4425]], "relaxed_in": "r²SCAN+U (U = 1 eV on V)", "starting_structure": "a measured one from the Crystallography Open Database"}, "measured": ["The measured magnetic order is antiferromagnetic, down to 5 K, by nuclear magnetic resonance, on a powder (Pedrini et al., arXiv:cond-mat/0606150, 2006).", "The measured Néel temperature is 24 K, by nuclear magnetic resonance, on a powder (Pedrini et al., arXiv:cond-mat/0606150, 2006).", "A real order can be non-collinear, or repeat over a longer distance than any of the few arrangements that are calculated."], "ground_state": {"method": "r²SCAN+U", "program": "dft", "energy_above_hull_meV_per_atom": 0, "magnetic_order": "antiferromagnetic"}, "notes_on_the_results": {"notes": ["They are fitted to E = −Σ J e·e over pairs of unit vectors, so a positive J favours parallel spins. There are 7 couplings, out to 7.5 Å, which take in those of longer bonds. The fit misses the energies by 0.00 meV per spin, where those energies span 20 meV per spin.", "All of one atom's couplings add up to: V +20.1 meV. In such a sum each counts as positive where it favours this order. In the model, parallel spins lie 20 meV per spin above this order, with the structure held.", "In the model this order is stable against every small turn, so no spiral, canting or other order lies lower."]}, "run_times": {"this_property": ["r²SCAN+U single point, 2 runs (20 atoms, 48 k-points, spin-polarised): 20 to 26 s each on 4 vCPUs (AMD EPYC).", "r²SCAN+U single point, 14 runs (40 atoms, spin-polarised): from 11 s to 45 s (both of those: 24 k-points) on 16 vCPUs, summing to 4.8 min.", "UppASD, classical Heisenberg Monte Carlo temperature scan with the model's ground state and spin waves (2 spins and 18 couplings per cell, supercells of some thousands of spins): 14 s on 16 vCPUs (Intel Xeon).", "Together these used 83 vCPU-minutes."]}}